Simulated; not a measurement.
{"formula": "Nb2CP", "space_group": "P6_3/mmc", "property": "phonon-limited electrical resistivity", "method": {"name": "Harmonic phonons and their coupling to the electrons by linear response in r²SCAN, without spin–orbit coupling, and then the Boltzmann equation, whose result our own script scales to the converged plasma energy", "program": "dft", "known_error": "In our tests it gave 0.35 to 1.6 times the measured resistivities of 37 compounds, and typically 0.85 times."}, "notes": ["The mesh of phonons stands for a supercell 12 Å wide. The electrons' smearing of 0.4 eV, with which the phonons were calculated, can hide a weak charge-density wave. For the sums over the Fermi surface, the phonons and their coupling were interpolated onto a much denser mesh.", "The resistivity that is given without an axis is the inverse of the conductivity's mean over directions, the mean free path is a mean too, and the plasma energy a root mean square.", "In our tests on 20 superconductors, λ in r²SCAN was typically 1.5 times the value inferred from experiment."], "caution": "Some of these results are doubtful; see the notes after them.", "structure": {"cell": {"a": 3.305, "c": 11.549}, "sites": [["Nb", "4f", "1/3", "2/3", 0.5996], ["C", "2a", 0, 0, 0], ["P", "2c", "1/3", "2/3", 0.25]], "relaxed_in": "r²SCAN", "starting_structure": "a calculated one from the Materials Project"}, "values": {"resistivity_300K_microohm_cm": 18, "resistivity_by_axis_300K_microohm_cm": {"a": 19, "c": 16}, "resistivity_rise_300K_percent_per_K": 0.42, "resistivity_77K_microohm_cm": 1.7, "resistivity_of_8nm_wire_along_best_of_three_axes_300K_microohm_cm": 29, "current_weighted_mean_free_path_300K_nm": 7.2, "drude_lifetime_300K_fs": 10, "electronic_thermal_conductivity_by_wiedemann_franz_300K_W_per_m_K": 40, "plasma_energy_eV": 5.1, "plasma_energy_by_axis_eV": {"a": 5.0, "c": 5.4}, "root_mean_square_fermi_speed_1e6_m_per_s": 0.64, "states_of_both_spins_at_fermi_level_per_eV_per_atom": 0.33, "electron_phonon_coupling_lambda": 0.46, "transport_electron_phonon_coupling": 0.48, "phonon_energy_below_which_half_of_the_transport_coupling_lies_meV": 26, "phonon_energy_below_which_half_of_the_resistivity_at_77K_lies_meV": 20}, "ground_state": {"method": "r²SCAN", "program": "dft", "energy_above_hull_meV_per_atom": 11, "magnetic_order": "none"}, "notes_on_the_results": {"notes": ["In μΩ cm, the resistivity is 1207 times the transport coupling, λ_tr, over the square of the plasma energy in eV, times 0.86 for how fully 300 K excites the phonons, and times 0.97 for the rest: the current favours the states that scatter least, and the bands change within kT of the Fermi level. The rise with temperature and the value at 77 K are by Ziman's formula, which at 77 K lay 10 to 80% above the full Boltzmann equation in our tests.", "The wire is a square one along c, the best of three directions at right angles, whose walls scatter every electron diffusely. Wires in other directions may differ: in our two tests on cubic metals, they gave up to 7% more in NiAl, and about twice as much in ReO₃.", "The mean free path isn't scaled to the converged plasma energy, and its convergence with the mesh for the Fermi surface wasn't checked. With an eighth of the points on the mesh for the Fermi surface, the resistivity comes out 1% lower, and the wire's differs by 2%. The full mesh's density of states is within 3% of the converged one. The phonons' own mesh wasn't refined. At q = (0, 0, 0.5) and q = (0.5, 0, 0.5) in the reciprocal axes of the cell that is given, where a distortion would double the primitive cell, the phonons are merely interpolated, so an instability there could be missed."]}, "run_times": {"this_property": ["r²SCAN single point, 2 runs (8 atoms): 5 s (98 k-points) and 8 s (1,125 k-points) on 4 vCPUs (AMD EPYC).", "r²SCAN relaxation (8 atoms, 484 k-points, 4 steps): 10 s on 4 vCPUs (AMD EPYC).", "r²SCAN DFPT electron–phonon coupling with its ground state, Boltzmann resistivity and Eliashberg equations (8 atoms, 432 k-points, 16-point q-mesh, 8,192-point fine k- and q-mesh): 16 min on 60 vCPUs (Intel Xeon).", "Together these used 16 vCPU-hours."]}}